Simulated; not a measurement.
{"formula": "Cs3EuF7", "space_group": "Cm", "property": "magnetic ground state among collinear orders", "method": {"name": "r²SCAN", "program": "dft", "known_error": "On compounds whose moments are Eu's in our tests, it told rightly whether a magnet has a net moment or is an antiferromagnet in 40 of 65, gave a net moment to 25 of the 51 antiferromagnets, and gave moments to all 6 that have no magnetic order. Its competing phases and elements may have used any of our builds. Put on one zero, their energies agreed within 0.13 meV per atom in nine of ten, but about one magnetic run in fifty ended in another state."}, "notes": ["The moments are spins alone, and a site's is that within a sphere whose radius is about 0.4 of its atom's shortest bond.", "A label such as F1 counts that element's sites, in the structure's order.", "r²SCAN puts Eu's filled 4f levels too high, which narrows the gap of a compound of divalent Eu or closes it, and its volume can be 5% too small. It also binds trivalent Eu too weakly, by about 0.6 eV for each Eu atom beyond its usual error, in our test against measurement.", "Beside the open 4f shell of trivalent Ce, Eu or Yb, the gap in r²SCAN usually opens at the 4f levels, and was 4 to 8 times too narrow in our tests on five oxides."], "caution": "Some of these results are doubtful; see the notes after them.", "values": {"magnetic_order": "ferromagnetic", "kind_of_order_is_decided_in_this_method": false, "net_moment_μB_per_formula_unit": 5.0, "magnetisation_T": 0.22, "site_moments_μB": {"Eu": 5.48, "F1": -0.07, "F2": -0.06, "F3": -0.05, "F4": -0.11, "F5": -0.11}, "list_of_orders": [{"order": "parallel spins", "energy_meV_per_magnetic_atom": 0}, {"order": "spins opposed in all of the Eu–Eu pairs at 6.49 Å and all at 7.68 Å", "energy_meV_per_magnetic_atom": 0.5}, {"order": "spins opposed in all of the Eu–Eu pairs at 6.49 Å and none at 7.68 Å", "energy_meV_per_magnetic_atom": 0.8}, {"order": "spins opposed in half of the Eu–Eu pairs at 6.49 Å and all at 7.68 Å", "energy_meV_per_magnetic_atom": 0.9}]}, "structure": {"cell": {"a": 9.455, "b": 8.89, "c": 7.676, "beta": 125.14}, "sites": [["Cs", "2a", 0, 0, 0], ["Cs", "4b", 0.0059, 0.2617, 0.4939], ["Eu", "2a", 0.5439, 0, 0.0235], ["F", "2a", 0.3725, 0, 0.1318], ["F", "2a", 0.6293, 0, 0.8056], ["F", "2a", 0.8391, 0, 0.2296], ["F", "4b", 0.1323, 0.2992, 0.2266], ["F", "4b", 0.3838, 0.1729, 0.7887]], "relaxed_in": "r²SCAN", "starting_structure": "a guess, made by putting other elements into another crystal's structure, and relaxing or resizing it with learned potentials"}, "ground_state": {"method": "r²SCAN", "program": "dft", "energy_above_hull_meV_per_atom": 5}, "notes_on_the_results": {"notes": ["By their coarse meshes of k-points, the list's energies can be several meV off.", "The lowest orders that were compared lie within 1 meV per magnetic atom of each other, so in this method the crystal would order only below about 10 K, if at all, unless other pairs of spins couple more strongly.", "Its Eu has a moment of about 6 μB, which marks it as trivalent, or nearly so. The real trivalent ion has no moment in its ground state, since its orbital moment, which is left out here, cancels its spin. r²SCAN also puts its one empty majority-spin 4f level at or just above the Fermi level, which closes any real gap or makes it far too narrow.", "The magnetic order is undecided, since the lowest states are too close to rank with confidence. One of them has opposed spins and no net moment, and the values are for another.", "This is the lowest state found from six collinear starts. The list's distances and energies, per Eu, are from rougher runs with fewer k-points, on the structure relaxed from parallel spins. With the full k-points, and relaxed only where that promised a gain, the best other state lies 0.5 meV per Eu higher. In the rougher runs, an opposed order at +1.2 meV per Eu has a gap in r²SCAN that is 0.07 eV wider than parallel spins'. The list leaves out further states, from +0.9 up."]}}